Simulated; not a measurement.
{"formula": "Er5Si4", "space_group": "P2_1/c", "property": "plasma frequency and Fermi velocity", "method": {"name": "r²SCAN", "program": "Our DFT code and BoltzTraP2 26.3.1", "known_error": "In our tests on 28 metals, its plasma frequencies missed the measured ones by 13% in the median and were mostly too high, most of all in the magnets Fe and FeSn, at 1.7 and 2.6 times the measured."}, "notes": ["BoltzTraP2 interpolated the bands from 570 irreducible k-points. The sums over the Fermi surface are at 300 K, without spin–orbit coupling. The plasma frequency is Drude's, unscreened. All electrons are taken to have one mean free path λ, which isn't calculated. Correlations that make electrons heavier are left out.", "These are the figures of the magnetic order that is given, and can change much with that order.", "The remaining notes are on the crystal's structure and ground state.", "Er is calculated as trivalent, with its 4f electrons held in the core, so their moment and levels are left out. Its PAW file is pslibrary's, regenerated with an added f projector that was set by agreement with VASP."], "caution": "The crystal's structure or ground state is in some doubt; see the notes after the results.", "values": {"plasma_frequency_eV": 1.61, "rms_fermi_velocity_1e5_m_per_s": 2.37, "resistivity_times_mean_free_path_1e-16_ohm_m2": 48.8, "lowest_plasma_frequency_eV": 0.83, "highest_plasma_frequency_eV": 1.89, "resistivity_times_mean_free_path_along_best_axis_1e-16_ohm_m2": 35.0, "resistivity_times_mean_free_path_along_worst_axis_1e-16_ohm_m2": 146, "spin_polarisation_of_current_percent": 16}, "structure": {"cell": {"a": 14.428, "b": 7.573, "c": 7.414, "beta": 94.03}, "sites": [["Er", "4e", 0.1011, 0.1802, 0.4902], ["Er", "4e", 0.1193, 0.6641, 0.6397], ["Er", "4e", 0.2459, 0.0034, 0.8234], ["Er", "4e", 0.3778, 0.678, 0.6721], ["Er", "4e", 0.3988, 0.1835, 0.5216], ["Si", "4e", 0.0428, 0.5331, 0.2901], ["Si", "4e", 0.2518, 0.6092, 0.9517], ["Si", "4e", 0.2521, 0.1303, 0.2084], ["Si", "4e", 0.4588, 0.5276, 0.3536]], "relaxed_in": "r²SCAN", "starting_structure": "a measured one from the Crystallography Open Database"}, "ground_state": {"method": "r²SCAN", "program": "our DFT code", "energy_above_hull_meV_per_atom": 18, "magnetic_order_without_4f_moments": "ferromagnetic", "kind_of_order_is_decided_in_this_method": false}, "notes_on_the_results": {"notes": ["The plasma frequency is 1.89 eV along c, 1.87 along b and 0.83 normal to the bc plane, with a root mean square of 1.61.", "The resistivity times λ is 35.0 × 10⁻¹⁶ Ω m² along b, 38.3 along c and 146 normal to the bc plane, with a harmonic mean of 48.8.", "The mean plasma frequency is 1.22 eV for the majority spin and 1.04 eV for the minority spin, which add in squares. In these sums the two spins have 0.23 and 0.16 states per eV and atom, with root-mean-square velocities of 2.35 and 2.41 × 10⁵ m/s. With one relaxation time, the current's spin polarisation is 16%, in favour of the majority spin.", "The remaining notes are on the crystal's structure and ground state.", "The magnetic order is undecided, since the lowest states are too close to rank with confidence. DFT often gives a metal weak moments, outside its 4f shells, that the real one lacks, so this one's may not be real. In the real crystal, ordered 4f spins can induce such weak moments, and set their order."]}, "run_times": {"this_property": ["Our DFT code, r²SCAN single point with band energies, 8 runs (36 atoms, 120 k-points, spin-polarised): from 2.0 min (bands at 33 k-points) to 7.3 min (bands at 320 k-points) on 16 vCPUs (AMD EPYC), summing to 41 min.", "BoltzTraP2, band interpolation and Boltzmann transport, 4 runs (36 atoms): from 2 s (27 bands, 33 irreducible k-points) to 4 s (31 bands, 570 irreducible k-points) on 4 vCPUs (Intel Xeon), summing to 12 s.", "Together these used 11 vCPU-hours."]}}